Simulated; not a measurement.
{"film": "amorphous Ga–Zn oxide (Ga:Zn = 2:1)", "defect": "one added H", "method": "Plane-wave PAW DFT in VASP 6.6.1, with the potentials In_d, Ga_d_GW, Zn, O and H, at 450 eV, in a periodic amorphous cell of about 72 metal atoms, made self-consistent at the one k-point (¼, ¼, ¼). Each run begins with a rough one in PBEsol, which in a charged cell gives a BRMIX warning, as it starts from neutral atoms. Every run is a single point at a structure that r²SCAN relaxed in our DFT code, in a cell that a learned potential had quenched. A defect's structure is a minimum from a search about one site. It needn't be the lowest there, nor its charge the stable one. The cell has one defect for about 100 O, and a uniform background cancels any charge. Its O are matched to the perfect film's by the least movement, which also names any vacant site, and a distance from the defect is from the nearest of that site and its H. r²SCAN and LAK are meta-GGAs, and HSE06 is a screened hybrid. A quadrupole coupling, as NMR sees it, is C_Q = eQV_zz/h, where V_zz is the largest principal value in size of the electric field gradient at the nucleus, with the atoms at rest and no spin. η is that tensor's asymmetry, from 0 to 1, and near 1 the sign of C_Q means little. Q is 2.85783 for ²H, −25.58 for ¹⁷O, 772 for ¹¹⁵In, 107 for ⁷¹Ga and 122 for ⁶⁷Zn, in mb (Pyykkö, Mol. Phys. 116, 1328, 2018), the last good to 8%. The cores are frozen, so their polarisation is left out. The atoms described are any H, any hydroxyl's O, the nearest metal to any H on metal and, where electrons are trapped, the nearby metal or pair of metals whose spheres gain most s electrons in r²SCAN. Beside an H, those must also match the metals that hold the electrons in our DFT code. If that leaves no O or no metal, the most changed one is added, which is that within 4 Å whose 1s level the defect moves most, up or down. In, Ga and Zn count as bonded to O within 2.65, 2.35 and 2.5 Å, and to H within 2.45, 2.2 and 2.25, and H to O within 1.3.", "film's_making": "The film is modelled by 8 cubic, periodic and stoichiometric cells of 168 atoms, with no surface and no hydrogen of their own. A learned potential cooled each from a melt, at 10 K/ps from 1,900 to 700 K, at no pressure. r²SCAN relaxed the cells to zero pressure, though a cube keeps a shear stress of about 1 GPa, and aged them: it put a vacancy (neutral, and +2) or a proton at each O, or a hydride beside each metal atom, relaxed, undid that and relaxed again, and kept any form that was over 0.04 eV lower with no O–O or metal–metal bond. A wider search can still find lower ones. A sputtered or ALD film isn't made so, and its structure may differ.", "known_errors": "Against PySCF's r²SCAN with all electrons in 11 small molecules, the gradients at In, Ga and Zn were on average 10 to 12% too small with the usual potentials, and 2 to 4% with semicore ones, which free the next s and p shells. With either they were about 4% too small at O, and 3% too large at H. In four cells of amorphous InGaZnO₄, semicore potentials raised In's by 10%, Ga's by 9% and Zn's by 4%. No value here is corrected for that. In five defects' cells with the usual potentials, a cutoff of 600 eV or four k-points moved an element's in r²SCAN by under 1% on average. No larger cell was tried, and no second code has repeated a film.", "lab_check": "Against seven measured couplings of Zn, Ga and O in crystalline oxides and hydroxides, r²SCAN's median miss was 20%, which misses our bar of 15%, LAK's 20% and HSE06's 18%. r²SCAN's were 20 to 26% too small at three Ga, 43% at the one Zn, and up to 17% too large at three O. With semicore potentials, which we tried afterwards, its median miss was 18%. We found none at In or H, or in a film.", "series": "Quadrupole couplings: added H atoms in amorphous Ga–Zn oxide (Ga:Zn = 2:1)", "cell": {"name": "cell 4, site 104", "atoms_with_no_defect": "Ga48 Zn24 O96", "side_Å": 12.8, "film's_density_g/cm³": 5.08}, "charge": "−1", "hydrogen_is": "H on metal", "atoms_within_4_Å_of_the_defect_or_described_below,_by_their_numbers_in_this_cell,_xyz_in_Å": "H 168: 0.00 0.00 0.00; Ga 18: 0.92 -0.69 -1.05; O 164: -2.34 0.78 -0.76; Ga 10: -0.70 -0.32 2.60; O 129: 0.79 -2.50 -0.82; O 107: 2.65 0.02 -0.81; O 104: 1.19 2.50 0.13; O 98: 0.31 -0.17 -2.77; O 137: 1.14 -0.13 2.58; O 124: -1.26 -1.95 1.81; Zn 70: -1.34 1.06 -2.43; Zn 61: 1.53 1.69 1.96; O 140: -1.51 1.25 2.29; Ga 17: -2.45 1.69 0.79; Zn 48: 0.31 -2.96 0.96; Ga 47: 2.53 1.84 -0.94; O 102: -0.56 2.87 -2.15; Ga 34: -0.11 3.62 -0.50; O 154: -1.76 3.41 0.44", "about_this_form": ["This form came from a search for H on metal, which usually isn't the lowest at this charge: in r²SCAN a hydroxyl beside a metal–metal bond is often lower."], "nuclei": [{"nucleus": "²H of atom 168", "is": "an H on metal", "neighbours_(and_how_many_O_each_metal_has)": "Ga at 1.56 Å (3 O); nearest O at 2.58 and 2.75 Å", "C_Q_MHz": {"r²SCAN": 0.078, "LAK": 0.082, "HSE06": 0.079}, "η": {"r²SCAN": 0.05, "LAK": 0.05, "HSE06": 0.05}}, {"nucleus": "¹⁷O of atom 98", "is": "the most changed O within 4 Å", "neighbours_(and_how_many_O_each_metal_has)": "Ga at 1.83 Å (4 O), Ga at 1.90 Å (3 O), Zn at 2.09 Å (4 O)", "from_the_defect_Å": 2.79, "in_the_perfect_film": "Ga at 1.78 Å (4 O), Ga at 1.81 Å (4 O)", "moved_from_there_Å": 0.59, "in_the_perfect_film_in_r²SCAN": {"C_Q_MHz": -4.66, "η": 0.79}, "C_Q_MHz": {"r²SCAN": 5.32, "LAK": 5.01, "HSE06": 5.48}, "η": {"r²SCAN": 0.75, "LAK": 0.75, "HSE06": 0.76}}, {"nucleus": "⁷¹Ga of atom 18", "is": "the nearest metal to an H on metal", "neighbours": "O at 1.83, 1.88 and 1.90 Å; H at 1.56 Å; nearest metal Ga at 3.00 Å", "from_the_defect_Å": 1.56, "in_the_perfect_film": "O at 1.81, 1.82, 1.85 and 1.96 Å; nearest metal Zn at 3.05 Å", "moved_from_there_Å": 1.33, "in_the_perfect_film_in_r²SCAN": {"C_Q_MHz": 19.8, "η": 0.09}, "C_Q_MHz": {"r²SCAN": -16.8, "LAK": -16.7, "HSE06": -17.2}, "η": {"r²SCAN": 0.97, "LAK": 0.96, "HSE06": 0.97}}], "other_atoms_within_4_Å": {"columns": "the atom (and its neighbours), its distance from the defect in Å, C_Q in MHz in the perfect film in r²SCAN, the same here in r²SCAN, LAK and HSE06, and η here in r²SCAN", "rows": ["O 164 (GaZn2) 2.58 4.06 5.02 4.62 5.22 0.79", "Ga 10 (4 O) 2.71 -15.0 16.3 16.5 17.0 0.95", "O 129 (GaZn2) 2.75 5.85 5.21 4.75 5.41 0.08", "O 107 (Ga2Zn) 2.77 4.91 5.64 5.26 5.87 0.27", "O 104 (Ga2Zn) 2.77 5.23 5.37 5.03 5.55 0.65", "O 137 (Ga2Zn) 2.83 5.19 5.44 5.02 5.65 0.55", "O 124 (GaZn3) 2.94 2.82 2.69 2.51 2.75 0.63", "Zn 70 (4 O, was 3 O) 2.97 43.5 -7.2 -7.4 -7.5 0.45", "Zn 61 (4 O) 3.00 11.9 13.1 13.5 13.5 0.55", "O 140 (Ga2) 3.01 5.35 5.25 4.92 5.42 0.82", "Ga 17 (4 O) 3.08 -15.9 -19.8 -19.8 -20.9 0.12", "Zn 48 (4 O) 3.13 -20.8 -22.5 -22.6 -23.4 0.58", "Ga 47 (4 O) 3.27 14.6 13.1 13.2 13.6 0.79", "O 102 (Ga2Zn) 3.63 4.45 4.38 4.04 4.58 0.18", "Ga 34 (4 O, was 5 O) 3.65 -9.5 -8.9 -9.0 -9.1 0.24", "O 154 (Ga3) 3.86 3.95 4.00 3.75 4.18 0.49"]}, "run_times": ["r²SCAN ground state, with core levels and field gradients, in VASP, 2 runs (168 to 169 atoms): 377 to 762 s each on 16 vCPUs (AMD EPYC, Intel Xeon).", "LAK ground state, with core levels and field gradients, in VASP (169 atoms): 681 s on 16 vCPUs (Intel Xeon).", "HSE06 ground state, with core levels and field gradients, in VASP (169 atoms): 3,134 s on 16 vCPUs (AMD EPYC)."]}